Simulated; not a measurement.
{"material": "amorphous Ba₀.₆Al₀.₄O₁.₂ on InGaAs₂", "family": "amorphous insulators on silicon, germanium and other cubic channels", "design": {"channel": "InGaAs2", "host": "Ba", "guest": "Al", "share": 0.4, "nitrogen": 0}, "what": "one periodic stack of amorphous Ba₀.₆Al₀.₄O₁.₂ and InGaAs₂(001), with two interfaces", "formula": "Al26Ba39Ga24In24As40O90", "method": "A stack is periodic, with two abrupt interfaces on InGaAs₂(001), and has no native oxide, interlayer, hydrogen or fixed charge. Both of the channel's faces end in Ga and In. The insulator has just enough extra anions to take the electrons of the faces' cut bonds. The channel is an unstrained, ordered cell of eight atoms, and not a random alloy. The insulator was melted and quenched between the faces by the learned potential PET-MAD, with every mass set to 25 u, under restraints that keep the channel whole, its back bonds free of anions, the anions apart and the film unpolarised. Then r²SCAN relaxed it for up to about eight steps at one k-point, with the channel's inner planes held, and lined up the two sides by the potentials at their atoms. The insulator's edges are medians over 6 cells of the glass alone, which PET-MAD quenched and r²SCAN relaxed. They are from PBE0 with 1/ε∞ of exact exchange, in one snapshot of PET-MAD's zero-point and 300 K vibrations. The channel's edges are HSE06's at r²SCAN's lattice, with the valence edge raised as spin–orbit coupling raises r²SCAN's. The code is our DFT code, but for the channel's lattice and spin–orbit shift and the glass's ε∞, which are VASP's.", "check_against_measurements": {"summary": "This method failed its check, against internal photoemission from one group on 12 channels and photoemission from seven groups on silicon. Between channels, a change in the insulator's conduction edge over the channel's valence edge was 0.68 eV off (root mean square), where 0.5 was allowed and predicting no change gives 0.70. A change of insulator was 0.69 eV off for electrons, against 0.64, and 0.87 for holes, against 0.92. Without silica, both were about twice as far off as predicting no change. Against internal photoemission, the conduction edges of insulators other than silica lay 0.5 eV too low on silicon, on average, and 0.5 eV too high on germanium. Barriers for holes were 0.7 eV too high on average, and Al₂O₃'s and HfO₂'s on silicon 0.9 to 2.3 eV too high. Nine of the alloy channels weren't compared, SiGe among them. The channel's gap, which the barrier for electrons subtracts, is unchecked, as are the density, the permittivity and the bonds.", "properties": {}}, "caveats": ["The potential feels no long-range field, and it sets where the ions near the interface end up, and so the interface's dipole. Melting eight pairs again in r²SCAN moved their mean barriers by up to 0.7 eV, and the standard errors leave that out.", "A stack has a gap if r²SCAN gives it over 0.3 eV at its one k-point. The others are averaged in, and the mean is unsound if they are the majority.", "By our own rule, a cell is partly crystallised if its cations' strongest Bragg peak is over half a perfect crystal's. Glassy ones have 0.15 to 0.4 of it, and some lie between.", "The hybrid's gaps of these glasses can miss those of real films by about 2 eV either way. Silica's is 9.9 eV against a measured 8.9 (Afanas'ev and Stesmans, 2000)."], "this_stack": {"electron_barrier_ev": 2.775, "hole_barrier_ev": 2.065, "r2scan_gap_at_one_k_point_ev": 1.185}, "mean_of_all_stacks": {"electron_barrier_ev": 2.666, "hole_barrier_ev": 2.172, "percent_with_a_gap": 100.0}, "partly_crystallised": false, "strongest_bragg_peak_of_the_cations": 0.207, "mean_atom_of_the_channel_faces": {"bonds_to_insulator_anions": 2.0, "bonds_to_insulator_cations": 0.125, "bonds_along_the_face": 0.0, "share_with_under_four_bonds": 0.062}, "largest_force_left_ev_angstrom": 0.364, "quench_ps": 13.8, "structure_from_learned_potential": {"lattice_angstrom": [[11.782, 0.0, 0.0], [0.0, 11.782, 0.0], [0.0, 0.0, 37.901]], "sites_fractional": [["Ga", 0.0092, 0.0059, 0.3844], ["In", 0.2153, 0.2399, 0.3876], ["Ga", 0.9998, 0.5323, 0.3907], ["In", 0.2337, 0.7449, 0.3937], ["Ga", 0.4757, 0.0265, 0.3849], ["In", 0.7036, 0.2198, 0.3886], ["Ga", 0.5231, 0.5178, 0.3882], ["In", 0.7246, 0.7559, 0.391], ["As", 0.098, 0.3855, 0.3516], ["As", 0.3714, 0.1494, 0.3466], ["As", 0.1216, 0.8739, 0.3493], ["As", 0.381, 0.6281, 0.3536], ["As", 0.6174, 0.3775, 0.3487], ["As", 0.8735, 0.1258, 0.3515], ["As", 0.5944, 0.882, 0.3514], ["As", 0.8785, 0.6459, 0.3515], ["Ga", 0.9943, 0.2502, 0.3115], ["In", 0.2519, 0.0019, 0.3101], ["Ga", 0.001, 0.752, 0.3106], ["In", 0.2491, 0.4998, 0.3127], ["Ga", 0.5034, 0.2579, 0.3091], ["In", 0.7432, 0.9947, 0.3118], ["Ga", 0.4957, 0.7482, 0.3117], ["In", 0.7565, 0.5056, 0.3118], ["As", 0.1151, 0.125, 0.272], ["As", 0.385, 0.375, 0.272], ["As", 0.1151, 0.625, 0.272], ["As", 0.385, 0.875, 0.272], ["As", 0.6151, 0.125, 0.272], ["As", 0.885, 0.375, 0.272], ["As", 0.6151, 0.625, 0.272], ["As", 0.885, 0.875, 0.272], ["Ga", 0.0, 0.0, 0.2331], ["In", 0.25, 0.25, 0.2331], ["Ga", 0.0, 0.5, 0.2331], ["In", 0.25, 0.75, 0.2331], ["Ga", 0.5, 0.0, 0.2331], ["In", 0.75, 0.25, 0.2331], ["Ga", 0.5, 0.5, 0.2331], ["In", 0.75, 0.75, 0.2331], ["As", 0.1151, 0.375, 0.1943], ["As", 0.385, 0.125, 0.1943], ["As", 0.1151, 0.875, 0.1943], ["As", 0.385, 0.625, 0.1943], ["As", 0.6151, 0.375, 0.1943], ["As", 0.885, 0.125, 0.1943], ["As", 0.6151, 0.875, 0.1943], ["As", 0.885, 0.625, 0.1943], ["Ga", 0.0, 0.25, 0.1554], ["In", 0.25, 0.0, 0.1554], ["Ga", 0.0, 0.75, 0.1554], ["In", 0.25, 0.5, 0.1554], ["Ga", 0.5, 0.25, 0.1554], ["In", 0.75, 0.0, 0.1554], ["Ga", 0.5, 0.75, 0.1554], ["In", 0.75, 0.5, 0.1554], ["As", 0.1151, 0.125, 0.1166], ["As", 0.385, 0.375, 0.1166], ["As", 0.1151, 0.625, 0.1166], ["As", 0.385, 0.875, 0.1166], ["As", 0.6151, 0.125, 0.1166], ["As", 0.885, 0.375, 0.1166], ["As", 0.6151, 0.625, 0.1166], ["As", 0.885, 0.875, 0.1166], ["Ga", 0.9939, 0.0071, 0.0779], ["In", 0.245, 0.253, 0.0752], ["Ga", 0.9982, 0.5034, 0.0761], ["In", 0.2491, 0.753, 0.077], ["Ga", 0.4979, 0.9992, 0.0786], ["In", 0.7471, 0.2567, 0.0752], ["Ga", 0.5042, 0.4981, 0.0797], ["In", 0.7483, 0.7525, 0.0753], ["As", 0.1151, 0.3876, 0.0346], ["As", 0.3815, 0.1173, 0.04], ["As", 0.1134, 0.8883, 0.0405], ["As", 0.4049, 0.6363, 0.0427], ["As", 0.6213, 0.395, 0.0381], ["As", 0.8917, 0.1377, 0.0346], ["As", 0.6268, 0.9016, 0.0399], ["As", 0.88, 0.6186, 0.037], ["Ga", 0.0249, 0.2441, 0.9926], ["In", 0.2309, 0.019, 0.9973], ["Ga", 0.9731, 0.778, 0.0073], ["In", 0.2946, 0.491, 0.0061], ["Ga", 0.4964, 0.2605, 0.0083], ["In", 0.7623, 0.0261, 0.9902], ["Ga", 0.5297, 0.763, 0.0028], ["In", 0.7484, 0.5159, 0.9839], ["O", 0.8441, 0.7841, 0.924], ["Al", 0.7993, 0.6046, 0.7474], ["Ba", 0.0983, 0.5881, 0.6074], ["O", 0.4303, 0.6111, 0.7155], ["O", 0.643, 0.4163, 0.8333], ["O", 0.5347, 0.8377, 0.7167], ["Ba", 0.4676, 0.9551, 0.926], ["Al", 0.5137, 0.7097, 0.7395], ["O", 0.0983, 0.0752, 0.7315], ["O", 0.8017, 0.5232, 0.7869], ["Ba", 0.0325, 0.7387, 0.6962], ["O", 0.1587, 0.8486, 0.7457], ["O", 0.6763, 0.9379, 0.9515], ["Ba", 0.4458, 0.5838, 0.6014], ["Ba", 0.7149, 0.0029, 0.8663], ["Al", 0.9682, 0.8688, 0.9338], ["Ba", 0.6104, 0.4244, 0.7165], ["Ba", 0.9277, 0.0859, 0.5261], ["Ba", 0.9631, 0.9278, 0.7752], ["O", 0.2303, 0.3032, 0.6961], ["O", 0.7132, 0.3, 0.7683], ["O", 0.454, 0.7361, 0.7818], ["O", 0.8942, 0.1937, 0.7323], ["O", 0.8234, 0.5211, 0.7095], ["Ba", 0.3156, 0.1256, 0.6628], ["Al", 0.1737, 0.9959, 0.9077], ["O", 0.1347, 0.7079, 0.8386], ["Ba", 0.4371, 0.1907, 0.8518], ["Ba", 0.6846, 0.2945, 0.5745], ["O", 0.1247, 0.8002, 0.6156], ["O", 0.8147, 0.5794, 0.8764], ["O", 0.8344, 0.8402, 0.5788], ["O", 0.1767, 0.9345, 0.675], ["O", 0.7895, 0.2576, 0.5134], ["Ba", 0.7007, 0.4904, 0.4554], ["O", 0.2533, 0.287, 0.6208], ["Ba", 0.9575, 0.2608, 0.4339], ["Al", 0.2277, 0.3827, 0.6568], ["O", 0.8759, 0.3405, 0.828], ["Ba", 0.2374, 0.7246, 0.9358], ["O", 0.7138, 0.9307, 0.6412], ["Ba", 0.2, 0.9902, 0.4546], ["Ba", 0.7819, 0.5214, 0.6378], ["O", 0.9692, 0.1644, 0.6644], ["Ba", 0.2394, 0.6776, 0.7723], ["Ba", 0.2857, 0.5165, 0.4448], ["O", 0.9254, 0.4822, 0.4303], ["O", 0.7624, 0.8254, 0.4402], ["Ba", 0.7449, 0.3593, 0.8914], ["O", 0.911, 0.7897, 0.8525], ["O", 0.2246, 0.2944, 0.4411], ["O", 0.0829, 0.4289, 0.6504], ["Ba", 0.9986, 0.3873, 0.7091], ["O", 0.0723, 0.054, 0.5753], ["O", 0.2939, 0.0984, 0.8057], ["Ba", 0.034, 0.2588, 0.6084], ["Ba", 0.0381, 0.8172, 0.549], ["O", 0.2988, 0.6278, 0.5022], ["Ba", 0.4517, 0.2273, 0.4502], ["Al", 0.2078, 0.5485, 0.528], ["Ba", 0.9729, 0.9543, 0.6314], ["O", 0.4954, 0.3722, 0.9215], ["Ba", 0.5081, 0.8446, 0.6502], ["O", 0.3724, 0.1668, 0.9307], ["O", 0.5276, 0.0103, 0.8348], ["Al", 0.2271, 0.211, 0.9371], ["Al", 0.7608, 0.8049, 0.6179], ["O", 0.0492, 0.2274, 0.4919], ["O", 0.6425, 0.7123, 0.6092], ["Ba", 0.3642, 0.8616, 0.836], ["O", 0.5856, 0.1416, 0.4926], ["O", 0.2898, 0.182, 0.5055], ["O", 0.8725, 0.4009, 0.5873], ["O", 0.0712, 0.6058, 0.5327], ["O", 0.471, 0.8057, 0.5018], ["O", 0.236, 0.3511, 0.9256], ["Al", 0.1888, 0.274, 0.4874], ["O", 0.4335, 0.7892, 0.9677], ["Al", 0.7537, 0.3878, 0.8037], ["O", 0.6336, 0.6141, 0.4053], ["O", 0.0425, 0.7831, 0.9641], ["O", 0.6743, 0.3379, 0.6606], ["O", 0.2304, 0.8663, 0.5124], ["O", 0.1165, 0.6183, 0.41], ["Al", 0.0575, 0.8249, 0.8534], ["O", 0.6918, 0.0709, 0.741], ["O", 0.2565, 0.0275, 0.8712], ["O", 0.5764, 0.1898, 0.9734], ["Al", 0.9297, 0.1998, 0.8338], ["O", 0.2444, 0.9559, 0.9465], ["O", 0.4804, 0.4416, 0.4281], ["O", 0.8423, 0.1159, 0.8043], ["O", 0.1156, 0.1322, 0.9143], ["O", 0.5921, 0.1031, 0.407], ["O", 0.9253, 0.0107, 0.9386], ["O", 0.2015, 0.4128, 0.5063], ["Ba", 0.3457, 0.3276, 0.5599], ["O", 0.8424, 0.8547, 0.9931], ["Al", 0.8606, 0.9304, 0.455], ["O", 0.3819, 0.3471, 0.9868], ["O", 0.0766, 0.8789, 0.8989], ["Ba", 0.7491, 0.8438, 0.7074], ["Al", 0.7822, 0.167, 0.7633], ["Ba", 0.6992, 0.745, 0.5328], ["Al", 0.7198, 0.1837, 0.479], ["Al", 0.3638, 0.4009, 0.9416], ["O", 0.3103, 0.7311, 0.659], ["Ba", 0.9736, 0.6818, 0.4654], ["Ba", 0.5266, 0.6383, 0.9188], ["O", 0.92, 0.9636, 0.702], ["Ba", 0.932, 0.4321, 0.5237], ["O", 0.8954, 0.1696, 0.8794], ["O", 0.1671, 0.1789, 0.9808], ["O", 0.8018, 0.0635, 0.4654], ["Ba", 0.5681, 0.9407, 0.462], ["O", 0.8893, 0.7228, 0.7502], ["Al", 0.2383, 0.8502, 0.6408], ["O", 0.6518, 0.6463, 0.746], ["O", 0.6688, 0.7708, 0.8736], ["O", 0.943, 0.2515, 0.9522], ["Ba", 0.7369, 0.1414, 0.6753], ["Al", 0.3098, 0.6079, 0.6871], ["Ba", 0.2787, 0.0139, 0.5562], ["O", 0.9757, 0.9331, 0.4257], ["O", 0.3904, 0.0097, 0.4247], ["Al", 0.3293, 0.7704, 0.4921], ["O", 0.6573, 0.6992, 0.9753], ["Ba", 0.6255, 0.6309, 0.8209], ["O", 0.2812, 0.7746, 0.4454], ["O", 0.7284, 0.2753, 0.4409], ["O", 0.5959, 0.165, 0.8983], ["O", 0.262, 0.5235, 0.5703], ["Al", 0.7473, 0.8092, 0.9596], ["O", 0.0763, 0.1808, 0.8251], ["O", 0.9172, 0.8796, 0.4952], ["Al", 0.1987, 0.9664, 0.7207], ["O", 0.1044, 0.1149, 0.4035], ["Al", 0.5156, 0.2244, 0.9322], ["O", 0.3415, 0.5433, 0.9539], ["Al", 0.175, 0.0697, 0.8325], ["Ba", 0.4976, 0.9976, 0.7639], ["Ba", 0.2185, 0.2209, 0.7591], ["O", 0.3942, 0.771, 0.8918], ["Al", 0.9643, 0.1441, 0.9202], ["O", 0.8565, 0.7372, 0.6481], ["Al", 0.9769, 0.0993, 0.7063], ["O", 0.3222, 0.4989, 0.6551], ["Ba", 0.9672, 0.5586, 0.8327], ["O", 0.5305, 0.4207, 0.5733], ["O", 0.3253, 0.0455, 0.7247], ["Al", 0.808, 0.7267, 0.8813], ["O", 0.3383, 0.9406, 0.6204], ["O", 0.8062, 0.596, 0.5028], ["O", 0.1844, 0.5957, 0.7126], ["O", 0.0965, 0.9424, 0.8276]]}, "structure_after_r2scan": {"lattice_angstrom": [[11.782, 0.0, 0.0], [0.0, 11.782, 0.0], [0.0, 0.0, 37.901]], "sites_fractional": [["Ga", 0.0104, 0.9907, 0.3849], ["In", 0.2197, 0.2228, 0.3874], ["Ga", 0.0046, 0.5224, 0.3887], ["In", 0.234, 0.7384, 0.3909], ["Ga", 0.4802, 0.0237, 0.3828], ["In", 0.7103, 0.2131, 0.3886], ["Ga", 0.5283, 0.5109, 0.3876], ["In", 0.7255, 0.7511, 0.3899], ["As", 0.1031, 0.3744, 0.3512], ["As", 0.3746, 0.1462, 0.3447], ["As", 0.1224, 0.8684, 0.3472], ["As", 0.3853, 0.624, 0.3526], ["As", 0.6223, 0.3717, 0.3483], ["As", 0.8777, 0.1185, 0.3516], ["As", 0.5955, 0.8768, 0.3502], ["As", 0.8811, 0.6422, 0.3512], ["Ga", 0.9938, 0.2466, 0.3117], ["In", 0.2513, 0.0009, 0.3098], ["Ga", 0.9997, 0.7497, 0.31], ["In", 0.2487, 0.4977, 0.3131], ["Ga", 0.5049, 0.2582, 0.3087], ["In", 0.7431, 0.9938, 0.312], ["Ga", 0.4952, 0.7459, 0.311], ["In", 0.7565, 0.5048, 0.3119], ["As", 0.1151, 0.125, 0.272], ["As", 0.385, 0.375, 0.272], ["As", 0.1151, 0.625, 0.272], ["As", 0.385, 0.875, 0.272], ["As", 0.6151, 0.125, 0.272], ["As", 0.885, 0.375, 0.272], ["As", 0.6151, 0.625, 0.272], ["As", 0.885, 0.875, 0.272], ["Ga", 0.0, 0.0, 0.2331], ["In", 0.25, 0.25, 0.2331], ["Ga", 0.0, 0.5, 0.2331], ["In", 0.25, 0.75, 0.2331], ["Ga", 0.5, 0.0, 0.2331], ["In", 0.75, 0.25, 0.2331], ["Ga", 0.5, 0.5, 0.2331], ["In", 0.75, 0.75, 0.2331], ["As", 0.1151, 0.375, 0.1943], ["As", 0.385, 0.125, 0.1943], ["As", 0.1151, 0.875, 0.1943], ["As", 0.385, 0.625, 0.1943], ["As", 0.6151, 0.375, 0.1943], ["As", 0.885, 0.125, 0.1943], ["As", 0.6151, 0.875, 0.1943], ["As", 0.885, 0.625, 0.1943], ["Ga", 0.0, 0.25, 0.1554], ["In", 0.25, 0.0, 0.1554], ["Ga", 0.0, 0.75, 0.1554], ["In", 0.25, 0.5, 0.1554], ["Ga", 0.5, 0.25, 0.1554], ["In", 0.75, 0.0, 0.1554], ["Ga", 0.5, 0.75, 0.1554], ["In", 0.75, 0.5, 0.1554], ["As", 0.1151, 0.125, 0.1166], ["As", 0.385, 0.375, 0.1166], ["As", 0.1151, 0.625, 0.1166], ["As", 0.385, 0.875, 0.1166], ["As", 0.6151, 0.125, 0.1166], ["As", 0.885, 0.375, 0.1166], ["As", 0.6151, 0.625, 0.1166], ["As", 0.885, 0.875, 0.1166], ["Ga", 0.9968, 0.0044, 0.0777], ["In", 0.248, 0.2489, 0.075], ["Ga", 0.0073, 0.4914, 0.0778], ["In", 0.2519, 0.7496, 0.0779], ["Ga", 0.5022, 0.9953, 0.0782], ["In", 0.7551, 0.2477, 0.0755], ["Ga", 0.5024, 0.4992, 0.0802], ["In", 0.746, 0.7569, 0.0768], ["As", 0.1174, 0.3804, 0.0333], ["As", 0.3826, 0.1103, 0.0393], ["As", 0.1193, 0.8855, 0.0409], ["As", 0.4014, 0.63, 0.0419], ["As", 0.6143, 0.3792, 0.0387], ["As", 0.8942, 0.1286, 0.0334], ["As", 0.6316, 0.9002, 0.0376], ["As", 0.8959, 0.622, 0.0414], ["Ga", 0.0287, 0.2323, 0.992], ["In", 0.236, 0.0087, 0.9956], ["Ga", 0.9856, 0.7738, 0.0072], ["In", 0.2936, 0.4849, 0.004], ["Ga", 0.4905, 0.2469, 0.0045], ["In", 0.7849, 0.0102, 0.9849], ["Ga", 0.5214, 0.7605, 0.0052], ["In", 0.7325, 0.5358, 0.0054], ["O", 0.8521, 0.7639, 0.9247], ["Al", 0.8173, 0.5762, 0.7511], ["Ba", 0.1548, 0.5573, 0.6094], ["O", 0.4577, 0.5766, 0.711], ["O", 0.6596, 0.3851, 0.8312], ["O", 0.5506, 0.8006, 0.72], ["Ba", 0.4711, 0.9385, 0.9247], ["Al", 0.5282, 0.67, 0.7407], ["O", 0.1131, 0.0304, 0.7294], ["O", 0.8288, 0.4968, 0.7904], ["Ba", 0.0441, 0.6906, 0.6976], ["O", 0.1712, 0.8072, 0.7469], ["O", 0.6832, 0.9153, 0.9507], ["Ba", 0.4804, 0.53, 0.607], ["Ba", 0.7188, 0.9741, 0.8651], ["Al", 0.9727, 0.8517, 0.9343], ["Ba", 0.6358, 0.3973, 0.7156], ["Ba", 0.952, 0.062, 0.5237], ["Ba", 0.9718, 0.8935, 0.7747], ["O", 0.2132, 0.271, 0.6974], ["O", 0.745, 0.2784, 0.7664], ["O", 0.4605, 0.6864, 0.7823], ["O", 0.9077, 0.1415, 0.7345], ["O", 0.839, 0.5024, 0.7113], ["Ba", 0.2702, 0.0885, 0.6603], ["Al", 0.179, 0.9789, 0.9071], ["O", 0.1459, 0.6722, 0.8508], ["Ba", 0.4372, 0.1534, 0.8487], ["Ba", 0.7045, 0.2479, 0.5732], ["O", 0.1411, 0.7727, 0.6101], ["O", 0.8196, 0.5496, 0.882], ["O", 0.8273, 0.8111, 0.5775], ["O", 0.1778, 0.8826, 0.675], ["O", 0.8089, 0.2333, 0.5115], ["Ba", 0.7247, 0.4861, 0.4524], ["O", 0.2415, 0.2682, 0.6212], ["Ba", 0.9648, 0.2491, 0.4352], ["Al", 0.2182, 0.3551, 0.6596], ["O", 0.8913, 0.308, 0.8297], ["Ba", 0.2347, 0.7025, 0.9288], ["O", 0.7184, 0.8969, 0.6416], ["Ba", 0.2083, 0.9896, 0.4549], ["Ba", 0.8167, 0.4911, 0.6365], ["O", 0.9853, 0.1221, 0.6653], ["Ba", 0.2477, 0.6385, 0.7748], ["Ba", 0.2866, 0.4968, 0.4412], ["O", 0.9361, 0.4716, 0.4288], ["O", 0.7499, 0.8233, 0.439], ["Ba", 0.7468, 0.3266, 0.8893], ["O", 0.9187, 0.7549, 0.8537], ["O", 0.2383, 0.2742, 0.44], ["O", 0.0753, 0.4089, 0.6524], ["Ba", 0.9801, 0.3371, 0.7079], ["O", 0.0784, 0.0269, 0.5766], ["O", 0.299, 0.0548, 0.803], ["Ba", 0.0314, 0.2291, 0.6086], ["Ba", 0.0289, 0.7728, 0.5518], ["O", 0.2892, 0.6146, 0.4964], ["Ba", 0.4676, 0.2212, 0.4519], ["Al", 0.2316, 0.5229, 0.5276], ["Ba", 0.9804, 0.9156, 0.6313], ["O", 0.4927, 0.3602, 0.9191], ["Ba", 0.5128, 0.8153, 0.6534], ["O", 0.3714, 0.1535, 0.929], ["O", 0.5315, 0.9759, 0.8354], ["Al", 0.2276, 0.1984, 0.9356], ["Al", 0.7641, 0.7711, 0.618], ["O", 0.066, 0.211, 0.491], ["O", 0.6504, 0.6721, 0.6161], ["Ba", 0.372, 0.8289, 0.8342], ["O", 0.6046, 0.1146, 0.4901], ["O", 0.302, 0.1532, 0.5031], ["O", 0.88, 0.3669, 0.5839], ["O", 0.0945, 0.5683, 0.5392], ["O", 0.4249, 0.8287, 0.5037], ["O", 0.2333, 0.3388, 0.9238], ["Al", 0.2061, 0.2536, 0.4866], ["O", 0.445, 0.7723, 0.9659], ["Al", 0.7764, 0.3606, 0.8036], ["O", 0.6369, 0.6086, 0.4045], ["O", 0.0512, 0.7687, 0.964], ["O", 0.7181, 0.3065, 0.6629], ["O", 0.1844, 0.8376, 0.5074], ["O", 0.1225, 0.6086, 0.4064], ["Al", 0.0636, 0.7934, 0.8559], ["O", 0.689, 0.0533, 0.7417], ["O", 0.2619, 0.0015, 0.8703], ["O", 0.5775, 0.1865, 0.9701], ["Al", 0.9358, 0.1644, 0.8344], ["O", 0.2492, 0.939, 0.9459], ["O", 0.4849, 0.4332, 0.4267], ["O", 0.8417, 0.0837, 0.8064], ["O", 0.1192, 0.1145, 0.9136], ["O", 0.5957, 0.0981, 0.4053], ["O", 0.9285, 0.9942, 0.9419], ["O", 0.2279, 0.3899, 0.5048], ["Ba", 0.3523, 0.2892, 0.562], ["O", 0.8483, 0.8374, 0.9931], ["Al", 0.8603, 0.916, 0.453], ["O", 0.3792, 0.3392, 0.9851], ["O", 0.0752, 0.8675, 0.8989], ["Ba", 0.7625, 0.7902, 0.7043], ["Al", 0.7905, 0.1351, 0.7643], ["Ba", 0.7278, 0.7491, 0.5239], ["Al", 0.7359, 0.1654, 0.4771], ["Al", 0.3618, 0.3892, 0.9396], ["O", 0.3165, 0.6903, 0.6563], ["Ba", 0.0104, 0.6815, 0.4653], ["Ba", 0.5336, 0.6212, 0.9187], ["O", 0.9255, 0.921, 0.702], ["Ba", 0.945, 0.414, 0.5234], ["O", 0.8993, 0.1378, 0.8799], ["O", 0.1695, 0.1679, 0.9795], ["O", 0.8277, 0.0594, 0.4597], ["Ba", 0.5522, 0.9246, 0.4613], ["O", 0.903, 0.6969, 0.7521], ["Al", 0.2475, 0.8131, 0.6394], ["O", 0.6669, 0.6104, 0.7498], ["O", 0.6765, 0.7428, 0.8748], ["O", 0.9455, 0.2344, 0.9514], ["Ba", 0.7446, 0.0981, 0.6772], ["Al", 0.3265, 0.5737, 0.6876], ["Ba", 0.2853, 0.9602, 0.5548], ["O", 0.9776, 0.9049, 0.424], ["O", 0.3918, 0.0059, 0.4216], ["Al", 0.3017, 0.7604, 0.4892], ["O", 0.6701, 0.672, 0.9756], ["Ba", 0.6381, 0.5989, 0.8213], ["O", 0.2734, 0.7718, 0.4423], ["O", 0.7333, 0.2673, 0.4408], ["O", 0.595, 0.1477, 0.8962], ["O", 0.3088, 0.5009, 0.5662], ["Al", 0.7544, 0.7878, 0.9598], ["O", 0.0795, 0.1366, 0.8238], ["O", 0.9018, 0.8601, 0.4944], ["Al", 0.2118, 0.919, 0.72], ["O", 0.1045, 0.1011, 0.4034], ["Al", 0.5137, 0.2123, 0.9289], ["O", 0.341, 0.5316, 0.952], ["Al", 0.1815, 0.0291, 0.8304], ["Ba", 0.5035, 0.9642, 0.7616], ["Ba", 0.2184, 0.1833, 0.7579], ["O", 0.4029, 0.7528, 0.8918], ["Al", 0.969, 0.1243, 0.9206], ["O", 0.874, 0.7103, 0.6451], ["Al", 0.9875, 0.0532, 0.7065], ["O", 0.3225, 0.4619, 0.6565], ["Ba", 0.9845, 0.5206, 0.8423], ["O", 0.5425, 0.361, 0.5755], ["O", 0.3373, 0.0006, 0.7195], ["Al", 0.8147, 0.698, 0.8831], ["O", 0.3449, 0.9101, 0.621], ["O", 0.8367, 0.5922, 0.5], ["O", 0.2092, 0.5649, 0.7158], ["O", 0.1108, 0.8975, 0.8264]]}, "definitions": "The barrier for holes is the channel's valence edge less the insulator's, and that for electrons is the insulator's conduction edge less the channel's. By our own rule, the glass's valence edge passes over one filled level for every 20 anions, which in oxides usually puts it 0.2 to 0.7 eV under the highest, and with nitrogen can put it further. Its conduction edge passes over up to as many empty levels that are spread over fewer than ten atoms.", "run_times": ["r²SCAN and HSE06 on the channel's crystal in our DFT code (8 atoms): 279 s on 16 vCPUs (AMD EPYC).", "melt, quench and vibrations of the glass with PET-MAD, 6 runs (99 atoms): 1,309 to 2,111 s each on 4 vCPUs (AMD EPYC).", "r²SCAN relaxation of the glass in our DFT code, 6 runs (99 atoms): 98 to 584 s each on 16 vCPUs (AMD EPYC).", "levels of the glass in our DFT code, once with HSE06 and twice with dielectric-dependent PBE0, 6 runs (99 atoms): 202 to 371 s each on 16 vCPUs (AMD EPYC).", "melt and quench of the insulator on the channel with PET-MAD, 10 runs (243 atoms): 943 to 1,547 s each on 16 vCPUs (AMD EPYC).", "r²SCAN relaxation of the stack in our DFT code, 10 runs (243 atoms): 413 to 947 s each on 16 vCPUs (AMD EPYC, Intel Xeon)."]}